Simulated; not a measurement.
{"formula": "Y4ZnPTe2", "space_group": "P2/m", "property": "Bader charges", "method": {"name": "r²SCAN+rVV10, with Bader's analysis of the density", "program": "our DFT code", "known_error": "In our tests on over 100 crystals, our DFT code's and VASP's mean charges of an element differed by 0.01 e in the median, and by about 0.3 e at most, in perchlorates, where our DFT code's match a calculation with all the electrons."}, "notes": ["Sites are numbered by element in the order of the structure's list, and are given only where an element's atoms differ by 0.05 e or more.", "A Bader charge is not an oxidation state: in a salt it's usually smaller, and in an alloy it also counts how the atoms share the space.", "Our own script averages the atoms' charges, and gives any maximum of the density on a bond between two like atoms of a non-metal or metalloid to those atoms.", "Electrons between the atoms, as in an electride, count as an atom's unless the density has a maximum there.", "The values leave out spin–orbit coupling."], "caution": "The crystal's structure or ground state is in some doubt; see the notes after the results.", "structure": {"cell": {"a": 7.332, "b": 4.107, "c": 7.387, "beta": 108.31}, "sites": [["Y", "2m", 0.2664, 0, 0.784], ["Y", "2n", 0.2466, 0.5, 0.2242], ["Zn", "1a", 0, 0, 0], ["P", "1e", 0.5, 0.5, 0], ["Te", "1f", 0, 0.5, 0.5], ["Te", "1g", 0.5, 0, 0.5]], "relaxed_in": "r²SCAN+rVV10", "starting_structure": "a calculated one from the Alexandria database"}, "values": {"mean_charges_e": {"Y": 1.68, "Zn": -1.83, "P": -2.03, "Te": -1.44}, "charges_of_unlike_sites_e": {"Y1": 1.72, "Y2": 1.64}, "mean_basin_volumes_Å3": {"Y": 16.8, "Zn": 32.8, "P": 32.1, "Te": 39.6}}, "ground_state": {"method": "r²SCAN+rVV10", "program": "our DFT code", "energy_above_hull_meV_per_atom": 76, "magnetic_order": "ferromagnetic", "kind_of_order_is_decided_in_this_method": false}, "notes_on_the_results": {"notes": ["The remaining notes are on the crystal's structure and ground state.", "The magnetic order is undecided, since the lowest states are too close to rank with confidence. DFT often gives a metal weak moments that the real one lacks, so this one's may not be real."]}, "run_times": {"this_property": ["Our DFT code, r²SCAN+rVV10 single point with Bader charges (8 atoms, 420 k-points, spin-polarised): 41 s on 16 vCPUs (AMD EPYC)."]}}